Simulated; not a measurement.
{"formula": "Li5PaS5", "space_group": "C2/m", "property": "orbital make-up of the electronic states", "method": {"name": "r²SCAN, with Löwdin's projections of the states", "program": "our DFT code", "known_error": "In our tests on 61 crystals, our DFT code and VASP agreed within 0.05 eV on a centre and 1 point on a share nine times in ten, but another choice of orbitals often changes a share by 10 to 60% of itself, and typically moves a centre by 0.1 eV, or by 0.3 for an early metal's d and 0.7 for a metal's p."}, "notes": ["Our DFT code projects the states on free atoms' orbitals, made orthogonal by Löwdin's method, and our own script averages over energy, so counts and shares are approximate.", "A shell's centre is the mean energy of the middle 80% of its filled states, over all its element's atoms, and its marks are the means around their 10% and 90% points. Its count includes its share of the bonds, so a formally empty shell has one too.", "Energies are from the valence-band top, and states are counted down to −12 eV, or −17 for Pa 6d and S 3p. A shell may have gaps between its marks, so its centre is a mean and needn't be a level. Weight in a distant band can pull a mark far out, and the centre too.", "In reality the 5f states of Pa are much changed by spin–orbit coupling and by correlation, which are left out, so their figures are only a rough guide.", "The shares of the highest filled and the lowest empty state are means over any states that are degenerate with them. Those within 0.3 eV can differ, since a flatter band nearby can outweigh that state.", "The rest of the states lies in shells that aren't named, such as most elements' outer s, or in no orbital, as between the atoms. Most metals' empty p shells aren't projected on, so their neighbours' counts and shares take in part of that weight.", "The d shell of Pa is wide enough to take in part of the neighbours' states, so its weight in the filled states can be too high.", "The remaining notes are on the crystal's structure and ground state.", "Few compounds of Pa have been made, so a missing competing phase is likelier than usual.", "The gap in r²SCAN is typically 20 to 30% too narrow, by our tests.", "With spin–orbit coupling a gap in r²SCAN is usually too narrow, so it needn't be nearer the real one than the gap without."], "structure": {"cell": {"a": 12.16, "b": 5.299, "c": 7.405, "beta": 110.03}, "sites": [["Li", "2a", 0, 0, 0], ["Li", "4i", 0.3034, 0, 0.1745], ["Li", "4i", 0.3094, 0, 0.6341], ["Pa", "2c", 0, 0, 0.5], ["S", "2d", 0, 0.5, 0.5], ["S", "4i", 0.1512, 0, 0.3187], ["S", "4i", 0.1695, 0, 0.8292]], "relaxed_in": "r²SCAN", "starting_structure": "a calculated one from the Open Quantum Materials Database"}, "values": {"filled_shells": {"Pa 6d": {"electrons_per_atom": 2.9, "centre_eV": null, "lower_mark_eV": null, "upper_mark_eV": -1.6}, "Pa 5f": {"electrons_per_atom": 1.7, "centre_eV": -1.15, "lower_mark_eV": -3.2, "upper_mark_eV": -0.5}, "S 3p": {"electrons_per_atom": 4.9, "centre_eV": -1.64, "lower_mark_eV": -3.0, "upper_mark_eV": -0.4}}, "shares_within_0.3_eV_of_the_valence_band_top_percent": {"S 3p": 93, "Pa 5f": 4, "Pa 6d": 1, "the rest": 2}, "shares_within_0.3_eV_of_the_conduction_band_bottom_percent": {"Pa 5f": 94, "S 3p": 2, "Pa 6d": 1, "the rest": 2}, "shares_of_the_highest_filled_state_percent": {"S 3p": 92, "Pa 5f": 6, "the rest": 2}, "shares_of_the_lowest_empty_state_percent": {"Pa 5f": 96, "the rest": 3}}, "ground_state": {"method": "r²SCAN", "program": "our DFT code", "energy_above_hull_meV_per_atom": 33, "magnetic_order": "none"}, "notes_on_the_results": {"notes": ["Part of Pa 6d lies far down, among the s bands, which pull its lower mark down to −11.6 eV, and can pull its centre too, which comes out at −4.22 eV, so neither is given as a value."]}, "run_times": {"this_property": ["Our DFT code, r²SCAN single point with density of states (11 atoms, 100 k-points, 1,152-point k-mesh for the density of states): 29 s on 16 vCPUs (Intel Xeon)."]}}